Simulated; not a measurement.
{"formula": "C10H10Cu2O12", "space_group": "P2_1/c", "property": "band gap", "method": {"name": "HSE06, without phonons or spin–orbit coupling", "program": "dft", "known_error": "In our tests on nine magnetic oxides of copper, HSE06's gap was always wider than the measured one, by 1.4 eV on average."}, "notes": ["Excitations within a partly filled d shell can absorb light far below this gap.", "Coordinates of k are in the reciprocal axes of the conventional cell.", "The remaining notes are on the crystal's structure and ground state.", "r²SCAN binds monovalent Cu in oxides too weakly against divalent Cu and the metal, by about 0.1 eV for each Cu atom in our test against measurement. So it makes Cu₂O unstable against CuO and Cu, though the real one is stable.", "r²SCAN+rVV10 can choose the wrong magnetic order, or give one to a crystal that really has none."], "caution": "The crystal's structure or ground state is in some doubt; see the notes after the results.", "structure": {"cell": {"a": 5.084, "b": 16.351, "c": 8.766, "beta": 115.3}, "sites": [["Cu", "4e", 0.027, 0.1672, 0.3709], ["H", "4e", 0.0649, 0.093, 0.6334], ["H", "4e", -0.0274, 0.69, 0.8505], ["H", "4e", 0.3753, 0.0531, 0.5529], ["H", "4e", 0.3882, 0.602, 0.636], ["H", "4e", 0.4127, 0.613, 0.9839], ["C", "4e", 0.0612, 0.083, 0.0315], ["C", "4e", 0.1042, 0.1732, 0.0563], ["C", "4e", 0.2164, 0.5573, 0.5779], ["C", "4e", 0.2811, 0.0253, 0.1097], ["C", "4e", 0.4148, 0.5507, 0.2771], ["O", "4e", 0.1134, 0.2128, 0.9367], ["O", "4e", 0.0451, 0.6419, 0.926], ["O", "4e", 0.1044, 0.2074, 0.1865], ["O", "4e", 0.2365, 0.499, 0.1841], ["O", "4e", 0.3896, 0.0909, 0.47], ["O", "4e", 0.3571, 0.6257, 0.2839]], "relaxed_in": "r²SCAN+rVV10", "starting_structure": "a measured one from the Crystallography Open Database"}, "values": {"band_gap_eV": 3.74, "gap_type": "direct", "valence_top_at": "zone-boundary point k = (0.5, 0.5, 0)", "conduction_bottom_at": "zone-boundary point k = (0.5, 0.5, 0)", "least_direct_gap_eV": 3.74, "sizes_of_the_largest_moments_within_atomic_spheres_μB": {"Cu": 0.79}}, "ground_state": {"method": "r²SCAN+rVV10", "program": "dft", "energy_above_hull_meV_per_atom": 126, "band_gap_eV": 1.51, "magnetic_order": "antiferromagnetic", "kind_of_order_is_decided_in_this_method": false}, "notes_on_the_results": {"notes": ["The remaining notes are on the crystal's structure and ground state.", "The magnetic order is undecided, since the lowest states are too close to rank with confidence."]}, "run_times": {"this_property": ["HSE06 single point with band energies (68 atoms, 12 k-points, bands at 7 k-points, spin-polarised): 2.3 min on 32 vCPUs (AMD EPYC)."]}}